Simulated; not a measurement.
{"formula": "Tl2Mn(SO4)2·6H2O", "space_group": "P2_1/c", "property": "infrared spectrum", "method": {"name": "r²SCAN+U+rVV10 (U = 1.7 eV on Mn), from the harmonic vibrations at Γ and the Born charges, with those charges from Berry phases, and with the electronic permittivity in HSE06", "program": "dft", "known_error": "In our tests of r²SCAN on 200 measured infrared and Raman lines of 41 crystals, half of the frequencies were within 1.6% and nine in ten within 7%, soft ones worst, but no intensity was compared with a measurement; none of those tests was on a magnet."}, "notes": ["In our tests HSE06's electronic permittivity was 5% below the measured one in MnO, and 7 to 25% below PBEsol+U's in four oxides.", "By symmetry, the optical modes are 45Ag + 45Bg, seen in Raman spectra alone; and 47Au + 46Bu, seen in infrared spectra alone.", "Only a few kinds of bond are examined in naming a mode's motion, so it may also stretch others.", "The lines are at their harmonic, transverse frequencies. Stability away from Γ wasn't calculated. Intensities are areas, averaged over directions and for a mole of the formula as it's written. A relative one has the largest as 100, and is null where symmetry forbids the line. Brackets give the direction of the field that is absorbed. Only the main shares of the kinetic energy are given.", "Harmonic stretches of bonds to H lie several per cent above the real ones.", "The values leave out spin–orbit coupling.", "The remaining notes are on the crystal's structure and ground state.", "In our tests on oxides of divalent Mn or Ni, the gap in r²SCAN with a U was mostly too narrow, by up to 1.8 eV.", "With spin–orbit coupling a gap in r²SCAN+U+rVV10 is usually too narrow, so it needn't be nearer the real one than the gap without.", "r²SCAN+U+rVV10 can choose the wrong magnetic order, or give one to a crystal that really has none."], "caution": "Some of these results are doubtful; see the notes after them.", "values": {"infrared_active_lines": 93, "strongest_line_cm-1": 3250, "its_intensity_km_per_mol": 3932, "total_intensity_km_per_mol": 30841, "highest_polar_longitudinal_frequency_cm-1": 3508, "lines": [{"frequency_cm-1": 26, "symmetry": "Au (∥ b)", "relative_intensity": 0, "raman_active": false, "kinetic_energy": "Tl 63%, O 23%"}, {"frequency_cm-1": 29, "symmetry": "Ag", "relative_intensity": null, "raman_active": true, "kinetic_energy": "Tl 85%"}, {"frequency_cm-1": 32, "symmetry": "Bg", "relative_intensity": null, "raman_active": true, "kinetic_energy": "Tl 91%"}, {"frequency_cm-1": 33, "symmetry": "Ag", "relative_intensity": null, "raman_active": true, "kinetic_energy": "Tl 91%"}, {"frequency_cm-1": 36, "symmetry": "Ag", "relative_intensity": null, "raman_active": true, "kinetic_energy": "Tl 90%"}, {"frequency_cm-1": 36, "symmetry": "Au (∥ b)", "relative_intensity": 0, "raman_active": false, "kinetic_energy": "Tl 71%, O 18%"}, {"frequency_cm-1": 39, "symmetry": "Bu (⊥ b)", "relative_intensity": 0, "raman_active": false, "kinetic_energy": "Tl 85%"}, {"frequency_cm-1": 41, "symmetry": "Au (∥ b)", "relative_intensity": 0, "raman_active": false, "kinetic_energy": "O 60%, Tl 17%"}, {"frequency_cm-1": 42, "symmetry": "Bg", "relative_intensity": null, "raman_active": true, "kinetic_energy": "Tl 90%"}, {"frequency_cm-1": 47, "symmetry": "Bu (⊥ b)", "relative_intensity": 0, "raman_active": false, "kinetic_energy": "O 43%, Tl 34%"}, {"frequency_cm-1": 49, "symmetry": "Bg", "relative_intensity": null, "raman_active": true, "kinetic_energy": "Tl 96%"}, {"frequency_cm-1": 53, "symmetry": "Au (∥ b)", "relative_intensity": 0, "raman_active": false, "kinetic_energy": "O 40%, Tl 38%"}, {"frequency_cm-1": 58, "symmetry": "Bu (⊥ b)", "relative_intensity": 2, "raman_active": false, "kinetic_energy": "Tl 43%, O 38%"}, {"frequency_cm-1": 66, "symmetry": "Bg", "relative_intensity": null, "raman_active": true, "kinetic_energy": "O 73%, S 21%", "motion": "shifts SO₄ groups"}, {"frequency_cm-1": 67, "symmetry": "Au (∥ b)", "relative_intensity": 1, "raman_active": false, "kinetic_energy": "Tl 45%, O 31%"}, {"frequency_cm-1": 77, "symmetry": "Ag", "relative_intensity": null, "raman_active": true, "kinetic_energy": "O 67%, S 24%", "motion": "shifts SO₄ groups"}, {"frequency_cm-1": 79, "symmetry": "Au (∥ b)", "relative_intensity": 0, "raman_active": false, "kinetic_energy": "O 65%, Mn 25%"}, {"frequency_cm-1": 83, "symmetry": "Ag", "relative_intensity": null, "raman_active": true, "kinetic_energy": "O 70%"}, {"frequency_cm-1": 83, "symmetry": "Bu (⊥ b)", "relative_intensity": 0, "raman_active": false, "kinetic_energy": "O 53%, Mn 40%"}, {"frequency_cm-1": 84, "symmetry": "Bu (⊥ b)", "relative_intensity": 1, "raman_active": false, "kinetic_energy": "O 53%, Tl 21%, S 15%"}, {"frequency_cm-1": 87, "symmetry": "Bg", "relative_intensity": null, "raman_active": true, "kinetic_energy": "O 72%, S 19%", "motion": "shifts SO₄ groups"}, {"frequency_cm-1": 89, "symmetry": "Ag", "relative_intensity": null, "raman_active": true, "kinetic_energy": "O 82%"}, {"frequency_cm-1": 93, "symmetry": "Au (∥ b)", "relative_intensity": 0, "raman_active": false, "kinetic_energy": "O 69%, Mn 21%"}, {"frequency_cm-1": 99, "symmetry": "Bg", "relative_intensity": null, "raman_active": true, "kinetic_energy": "O 90%", "motion": "turns SO₄ groups"}, {"frequency_cm-1": 105, "symmetry": "Bu (⊥ b)", "relative_intensity": 0, "raman_active": false, "kinetic_energy": "O 91%"}, {"frequency_cm-1": 105, "symmetry": "Bg", "relative_intensity": null, "raman_active": true, "kinetic_energy": "O 81%, S 15%"}, {"frequency_cm-1": 105, "symmetry": "Au (∥ b)", "relative_intensity": 0, "raman_active": false, "kinetic_energy": "O 73%"}, {"frequency_cm-1": 108, "symmetry": "Ag", "relative_intensity": null, "raman_active": true, "kinetic_energy": "O 71%, S 22%", "motion": "shifts SO₄ groups"}, {"frequency_cm-1": 112, "symmetry": "Bu (⊥ b)", "relative_intensity": 2, "raman_active": false, "kinetic_energy": "O 65%, Mn 26%"}, {"frequency_cm-1": 115, "symmetry": "Bu (⊥ b)", "relative_intensity": 0, "raman_active": false, "kinetic_energy": "O 72%, Mn 19%"}, {"frequency_cm-1": 121, "symmetry": "Bg", "relative_intensity": null, "raman_active": true, "kinetic_energy": "O 79%"}, {"frequency_cm-1": 123, "symmetry": "Ag", "relative_intensity": null, "raman_active": true, "kinetic_energy": "O 95%", "motion": "turns SO₄ groups"}, {"frequency_cm-1": 126, "symmetry": "Ag", "relative_intensity": null, "raman_active": true, "kinetic_energy": "O 94%"}, {"frequency_cm-1": 128, "symmetry": "Bg", "relative_intensity": null, "raman_active": true, "kinetic_energy": "O 90%"}, {"frequency_cm-1": 130, "symmetry": "Au (∥ b)", "relative_intensity": 2, "raman_active": false, "kinetic_energy": "O 49%, Mn 42%"}, {"frequency_cm-1": 133, "symmetry": "Au (∥ b)", "relative_intensity": 0, "raman_active": false, "kinetic_energy": "O 64%, Mn 28%"}, {"frequency_cm-1": 135, "symmetry": "Bu (⊥ b)", "relative_intensity": 0, "raman_active": false, "kinetic_energy": "O 66%, Mn 25%"}, {"frequency_cm-1": 137, "symmetry": "Bu (⊥ b)", "relative_intensity": 2, "raman_active": false, "kinetic_energy": "O 51%, Mn 37%"}, {"frequency_cm-1": 137, "symmetry": "Au (∥ b)", "relative_intensity": 0, "raman_active": false, "kinetic_energy": "O 80%"}, {"frequency_cm-1": 150, "symmetry": "Ag", "relative_intensity": null, "raman_active": true, "kinetic_energy": "O 92%", "motion": "shifts H₂O groups"}, {"frequency_cm-1": 152, "symmetry": "Bg", "relative_intensity": null, "raman_active": true, "kinetic_energy": "O 92%", "motion": "shifts H₂O groups"}, {"frequency_cm-1": 159, "symmetry": "Bu (⊥ b)", "relative_intensity": 0, "raman_active": false, "kinetic_energy": "O 85%", "motion": "shifts H₂O groups"}, {"frequency_cm-1": 160, "symmetry": "Au (∥ b)", "relative_intensity": 0, "raman_active": false, "kinetic_energy": "O 83%", "motion": "shifts H₂O groups"}, {"frequency_cm-1": 162, "symmetry": "Bu (⊥ b)", "relative_intensity": 0, "raman_active": false, "kinetic_energy": "O 82%", "motion": "shifts H₂O groups"}, {"frequency_cm-1": 163, "symmetry": "Au (∥ b)", "relative_intensity": 0, "raman_active": false, "kinetic_energy": "O 88%", "motion": "shifts H₂O groups"}, {"frequency_cm-1": 168, "symmetry": "Bg", "relative_intensity": null, "raman_active": true, "kinetic_energy": "O 89%", "motion": "shifts H₂O groups"}, {"frequency_cm-1": 176, "symmetry": "Ag", "relative_intensity": null, "raman_active": true, "kinetic_energy": "O 94%", "motion": "shifts H₂O groups"}, {"frequency_cm-1": 181, "symmetry": "Bg", "relative_intensity": null, "raman_active": true, "kinetic_energy": "O 93%", "motion": "shifts H₂O groups"}, {"frequency_cm-1": 183, "symmetry": "Ag", "relative_intensity": null, "raman_active": true, "kinetic_energy": "O 88%", "motion": "shifts H₂O groups"}, {"frequency_cm-1": 190, "symmetry": "Bu (⊥ b)", "relative_intensity": 2, "raman_active": false, "kinetic_energy": "O 88%", "motion": "shifts H₂O groups"}, {"frequency_cm-1": 192, "symmetry": "Au (∥ b)", "relative_intensity": 0, "raman_active": false, "kinetic_energy": "O 79%"}, {"frequency_cm-1": 220, "symmetry": "Au (∥ b)", "relative_intensity": 0, "raman_active": false, "kinetic_energy": "O 83%", "motion": "shifts H₂O groups"}, {"frequency_cm-1": 221, "symmetry": "Bg", "relative_intensity": null, "raman_active": true, "kinetic_energy": "O 86%", "motion": "shifts H₂O groups"}, {"frequency_cm-1": 222, "symmetry": "Ag", "relative_intensity": null, "raman_active": true, "kinetic_energy": "O 86%", "motion": "shifts H₂O groups"}, {"frequency_cm-1": 223, "symmetry": "Bu (⊥ b)", "relative_intensity": 3, "raman_active": false, "kinetic_energy": "O 81%", "motion": "shifts H₂O groups"}, {"frequency_cm-1": 229, "symmetry": "Bu (⊥ b)", "relative_intensity": 0, "raman_active": false, "kinetic_energy": "O 85%", "motion": "shifts H₂O groups"}, {"frequency_cm-1": 239, "symmetry": "Au (∥ b)", "relative_intensity": 1, "raman_active": false, "kinetic_energy": "O 86%", "motion": "shifts H₂O groups"}, {"frequency_cm-1": 240, "symmetry": "Ag", "relative_intensity": null, "raman_active": true, "kinetic_energy": "O 89%", "motion": "shifts H₂O groups"}, {"frequency_cm-1": 253, "symmetry": "Bu (⊥ b)", "relative_intensity": 5, "raman_active": false, "kinetic_energy": "O 87%", "motion": "shifts H₂O groups"}, {"frequency_cm-1": 261, "symmetry": "Bg", "relative_intensity": null, "raman_active": true, "kinetic_energy": "O 91%", "motion": "shifts H₂O groups"}, {"frequency_cm-1": 262, "symmetry": "Au (∥ b)", "relative_intensity": 0, "raman_active": false, "kinetic_energy": "O 86%", "motion": "shifts H₂O groups"}, {"frequency_cm-1": 274, "symmetry": "Bg", "relative_intensity": null, "raman_active": true, "kinetic_energy": "O 85%", "motion": "shifts H₂O groups"}, {"frequency_cm-1": 274, "symmetry": "Ag", "relative_intensity": null, "raman_active": true, "kinetic_energy": "O 90%", "motion": "shifts H₂O groups"}, {"frequency_cm-1": 302, "symmetry": "Bg", "relative_intensity": null, "raman_active": true, "kinetic_energy": "O 89%", "motion": "shifts H₂O groups"}, {"frequency_cm-1": 303, "symmetry": "Ag", "relative_intensity": null, "raman_active": true, "kinetic_energy": "O 90%", "motion": "shifts H₂O groups"}, {"frequency_cm-1": 317, "symmetry": "Ag", "relative_intensity": null, "raman_active": true, "kinetic_energy": "O 92%", "motion": "shifts H₂O groups"}, {"frequency_cm-1": 329, "symmetry": "Bg", "relative_intensity": null, "raman_active": true, "kinetic_energy": "O 92%", "motion": "shifts H₂O groups"}, {"frequency_cm-1": 335, "symmetry": "Au (∥ b)", "relative_intensity": 1, "raman_active": false, "kinetic_energy": "O 70%, Mn 24%", "motion": "shifts H₂O groups"}, {"frequency_cm-1": 342, "symmetry": "Bu (⊥ b)", "relative_intensity": 3, "raman_active": false, "kinetic_energy": "O 69%, Mn 24%", "motion": "shifts H₂O groups"}, {"frequency_cm-1": 361, "symmetry": "Bu (⊥ b)", "relative_intensity": 1, "raman_active": false, "kinetic_energy": "O 69%, Mn 25%", "motion": "shifts H₂O groups"}, {"frequency_cm-1": 365, "symmetry": "Au (∥ b)", "relative_intensity": 2, "raman_active": false, "kinetic_energy": "O 70%, Mn 24%", "motion": "shifts H₂O groups"}, {"frequency_cm-1": 371, "symmetry": "Bg", "relative_intensity": null, "raman_active": true, "kinetic_energy": "O 93%", "motion": "shifts H₂O groups"}, {"frequency_cm-1": 375, "symmetry": "Ag", "relative_intensity": null, "raman_active": true, "kinetic_energy": "O 92%", "motion": "shifts H₂O groups"}, {"frequency_cm-1": 383, "symmetry": "Au (∥ b)", "relative_intensity": 0, "raman_active": false, "kinetic_energy": "O 66%, Mn 25%", "motion": "shifts H₂O groups"}, {"frequency_cm-1": 385, "symmetry": "Bu (⊥ b)", "relative_intensity": 3, "raman_active": false, "kinetic_energy": "O 65%, Mn 25%", "motion": "shifts H₂O groups"}, {"frequency_cm-1": 424, "symmetry": "Au (∥ b)", "relative_intensity": 0, "raman_active": false, "kinetic_energy": "O 95%", "motion": "bends SO₄ groups"}, {"frequency_cm-1": 426, "symmetry": "Bu (⊥ b)", "relative_intensity": 0, "raman_active": false, "kinetic_energy": "O 96%", "motion": "bends SO₄ groups"}, {"frequency_cm-1": 431, "symmetry": "Bg", "relative_intensity": null, "raman_active": true, "kinetic_energy": "O 99%", "motion": "bends SO₄ groups"}, {"frequency_cm-1": 434, "symmetry": "Ag", "relative_intensity": null, "raman_active": true, "kinetic_energy": "O 99%", "motion": "bends SO₄ groups"}, {"frequency_cm-1": 457, "symmetry": "Ag", "relative_intensity": null, "raman_active": true, "kinetic_energy": "O 98%", "motion": "bends SO₄ groups"}, {"frequency_cm-1": 460, "symmetry": "Bu (⊥ b)", "relative_intensity": 0, "raman_active": false, "kinetic_energy": "O 96%", "motion": "bends SO₄ groups"}, {"frequency_cm-1": 461, "symmetry": "Au (∥ b)", "relative_intensity": 0, "raman_active": false, "kinetic_energy": "O 88%", "motion": "bends SO₄ groups"}, {"frequency_cm-1": 469, "symmetry": "Bg", "relative_intensity": null, "raman_active": true, "kinetic_energy": "O 97%", "motion": "bends SO₄ groups"}, {"frequency_cm-1": 531, "symmetry": "Bu (⊥ b)", "relative_intensity": 3, "raman_active": false, "kinetic_energy": "H 78%, O 16%", "motion": "turns H₂O groups"}, {"frequency_cm-1": 535, "symmetry": "Au (∥ b)", "relative_intensity": 3, "raman_active": false, "kinetic_energy": "H 73%, O 24%", "motion": "turns H₂O groups"}, {"frequency_cm-1": 581, "symmetry": "Ag", "relative_intensity": null, "raman_active": true, "kinetic_energy": "O 60%, H 21%, S 19%", "motion": "bends SO₄ groups"}, {"frequency_cm-1": 587, "symmetry": "Bg", "relative_intensity": null, "raman_active": true, "kinetic_energy": "O 63%, H 20%, S 18%", "motion": "bends SO₄ groups"}, {"frequency_cm-1": 591, "symmetry": "Bu (⊥ b)", "relative_intensity": 4, "raman_active": false, "kinetic_energy": "O 71%, S 19%", "motion": "bends SO₄ groups"}, {"frequency_cm-1": 592, "symmetry": "Au (∥ b)", "relative_intensity": 0, "raman_active": false, "kinetic_energy": "O 67%, S 18%, H 15%", "motion": "bends SO₄ groups"}, {"frequency_cm-1": 594, "symmetry": "Ag", "relative_intensity": null, "raman_active": true, "kinetic_energy": "H 46%, O 42%"}, {"frequency_cm-1": 594, "symmetry": "Au (∥ b)", "relative_intensity": 1, "raman_active": false, "kinetic_energy": "H 50%, O 40%"}, {"frequency_cm-1": 595, "symmetry": "Bg", "relative_intensity": null, "raman_active": true, "kinetic_energy": "H 49%, O 41%"}, {"frequency_cm-1": 599, "symmetry": "Bu (⊥ b)", "relative_intensity": 0, "raman_active": false, "kinetic_energy": "O 44%, H 43%"}, {"frequency_cm-1": 604, "symmetry": "Bg", "relative_intensity": null, "raman_active": true, "kinetic_energy": "O 56%, H 30%", "motion": "bends SO₄ groups"}, {"frequency_cm-1": 606, "symmetry": "Au (∥ b)", "relative_intensity": 2, "raman_active": false, "kinetic_energy": "O 46%, H 42%"}, {"frequency_cm-1": 606, "symmetry": "Bu (⊥ b)", "relative_intensity": 13, "raman_active": false, "kinetic_energy": "H 55%, O 36%", "motion": "turns H₂O groups"}, {"frequency_cm-1": 608, "symmetry": "Ag", "relative_intensity": null, "raman_active": true, "kinetic_energy": "O 47%, H 41%", "motion": "bends SO₄ groups"}, {"frequency_cm-1": 614, "symmetry": "Au (∥ b)", "relative_intensity": 2, "raman_active": false, "kinetic_energy": "O 73%, S 22%", "motion": "bends SO₄ groups"}, {"frequency_cm-1": 614, "symmetry": "Bg", "relative_intensity": null, "raman_active": true, "kinetic_energy": "O 53%, H 31%, S 16%", "motion": "bends SO₄ groups"}, {"frequency_cm-1": 618, "symmetry": "Ag", "relative_intensity": null, "raman_active": true, "kinetic_energy": "O 73%, S 21%", "motion": "bends SO₄ groups"}, {"frequency_cm-1": 620, "symmetry": "Bu (⊥ b)", "relative_intensity": 2, "raman_active": false, "kinetic_energy": "O 74%, S 20%", "motion": "bends SO₄ groups"}, {"frequency_cm-1": 624, "symmetry": "Ag", "relative_intensity": null, "raman_active": true, "kinetic_energy": "H 85%", "motion": "turns H₂O groups"}, {"frequency_cm-1": 624, "symmetry": "Bg", "relative_intensity": null, "raman_active": true, "kinetic_energy": "H 76%, O 19%", "motion": "turns H₂O groups"}, {"frequency_cm-1": 669, "symmetry": "Ag", "relative_intensity": null, "raman_active": true, "kinetic_energy": "H 94%", "motion": "turns H₂O groups"}, {"frequency_cm-1": 673, "symmetry": "Au (∥ b)", "relative_intensity": 8, "raman_active": false, "kinetic_energy": "H 91%", "motion": "turns H₂O groups"}, {"frequency_cm-1": 677, "symmetry": "Bg", "relative_intensity": null, "raman_active": true, "kinetic_energy": "H 91%", "motion": "turns H₂O groups"}, {"frequency_cm-1": 680, "symmetry": "Bu (⊥ b)", "relative_intensity": 5, "raman_active": false, "kinetic_energy": "H 94%", "motion": "turns H₂O groups"}, {"frequency_cm-1": 734, "symmetry": "Bu (⊥ b)", "relative_intensity": 3, "raman_active": false, "kinetic_energy": "H 92%", "motion": "turns H₂O groups"}, {"frequency_cm-1": 737, "symmetry": "Ag", "relative_intensity": null, "raman_active": true, "kinetic_energy": "H 91%", "motion": "turns H₂O groups"}, {"frequency_cm-1": 750, "symmetry": "Bg", "relative_intensity": null, "raman_active": true, "kinetic_energy": "H 89%", "motion": "turns H₂O groups"}, {"frequency_cm-1": 751, "symmetry": "Au (∥ b)", "relative_intensity": 9, "raman_active": false, "kinetic_energy": "H 92%", "motion": "turns H₂O groups"}, {"frequency_cm-1": 775, "symmetry": "Au (∥ b)", "relative_intensity": 1, "raman_active": false, "kinetic_energy": "H 93%", "motion": "turns H₂O groups"}, {"frequency_cm-1": 783, "symmetry": "Ag", "relative_intensity": null, "raman_active": true, "kinetic_energy": "H 93%", "motion": "turns H₂O groups"}, {"frequency_cm-1": 784, "symmetry": "Bg", "relative_intensity": null, "raman_active": true, "kinetic_energy": "H 93%", "motion": "turns H₂O groups"}, {"frequency_cm-1": 790, "symmetry": "Bg", "relative_intensity": null, "raman_active": true, "kinetic_energy": "H 97%", "motion": "turns H₂O groups"}, {"frequency_cm-1": 790, "symmetry": "Au (∥ b)", "relative_intensity": 3, "raman_active": false, "kinetic_energy": "H 96%", "motion": "turns H₂O groups"}, {"frequency_cm-1": 791, "symmetry": "Bu (⊥ b)", "relative_intensity": 9, "raman_active": false, "kinetic_energy": "H 90%", "motion": "turns H₂O groups"}, {"frequency_cm-1": 799, "symmetry": "Ag", "relative_intensity": null, "raman_active": true, "kinetic_energy": "H 96%", "motion": "turns H₂O groups"}, {"frequency_cm-1": 806, "symmetry": "Bu (⊥ b)", "relative_intensity": 10, "raman_active": false, "kinetic_energy": "H 94%", "motion": "turns H₂O groups"}, {"frequency_cm-1": 839, "symmetry": "Bu (⊥ b)", "relative_intensity": 2, "raman_active": false, "kinetic_energy": "H 94%", "motion": "turns H₂O groups"}, {"frequency_cm-1": 841, "symmetry": "Bg", "relative_intensity": null, "raman_active": true, "kinetic_energy": "H 92%", "motion": "turns H₂O groups"}, {"frequency_cm-1": 850, "symmetry": "Ag", "relative_intensity": null, "raman_active": true, "kinetic_energy": "H 95%", "motion": "turns H₂O groups"}, {"frequency_cm-1": 853, "symmetry": "Au (∥ b)", "relative_intensity": 2, "raman_active": false, "kinetic_energy": "H 93%", "motion": "turns H₂O groups"}, {"frequency_cm-1": 865, "symmetry": "Ag", "relative_intensity": null, "raman_active": true, "kinetic_energy": "H 95%", "motion": "turns H₂O groups"}, {"frequency_cm-1": 872, "symmetry": "Au (∥ b)", "relative_intensity": 0, "raman_active": false, "kinetic_energy": "H 94%", "motion": "turns H₂O groups"}, {"frequency_cm-1": 872, "symmetry": "Bu (⊥ b)", "relative_intensity": 8, "raman_active": false, "kinetic_energy": "H 94%", "motion": "turns H₂O groups"}, {"frequency_cm-1": 877, "symmetry": "Bg", "relative_intensity": null, "raman_active": true, "kinetic_energy": "H 95%", "motion": "turns H₂O groups"}, {"frequency_cm-1": 900, "symmetry": "Ag", "relative_intensity": null, "raman_active": true, "kinetic_energy": "H 97%", "motion": "turns H₂O groups"}, {"frequency_cm-1": 905, "symmetry": "Au (∥ b)", "relative_intensity": 0, "raman_active": false, "kinetic_energy": "H 98%", "motion": "turns H₂O groups"}, {"frequency_cm-1": 908, "symmetry": "Bg", "relative_intensity": null, "raman_active": true, "kinetic_energy": "H 98%", "motion": "turns H₂O groups"}, {"frequency_cm-1": 910, "symmetry": "Bu (⊥ b)", "relative_intensity": 2, "raman_active": false, "kinetic_energy": "H 98%", "motion": "turns H₂O groups"}, {"frequency_cm-1": 974, "symmetry": "Bu (⊥ b)", "relative_intensity": 1, "raman_active": false, "kinetic_energy": "O 99%", "motion": "stretches S–O symmetrically"}, {"frequency_cm-1": 974, "symmetry": "Au (∥ b)", "relative_intensity": 0, "raman_active": false, "kinetic_energy": "O 99%", "motion": "stretches S–O symmetrically"}, {"frequency_cm-1": 975, "symmetry": "Ag", "relative_intensity": null, "raman_active": true, "kinetic_energy": "O 98%", "motion": "stretches S–O symmetrically"}, {"frequency_cm-1": 976, "symmetry": "Bg", "relative_intensity": null, "raman_active": true, "kinetic_energy": "O 99%", "motion": "stretches S–O symmetrically"}, {"frequency_cm-1": 1059, "symmetry": "Ag", "relative_intensity": null, "raman_active": true, "kinetic_energy": "O 54%, S 45%", "motion": "stretches S–O antisymmetrically"}, {"frequency_cm-1": 1060, "symmetry": "Bg", "relative_intensity": null, "raman_active": true, "kinetic_energy": "O 54%, S 45%", "motion": "stretches S–O antisymmetrically"}, {"frequency_cm-1": 1062, "symmetry": "Au (∥ b)", "relative_intensity": 3, "raman_active": false, "kinetic_energy": "O 54%, S 45%", "motion": "stretches S–O antisymmetrically"}, {"frequency_cm-1": 1063, "symmetry": "Bu (⊥ b)", "relative_intensity": 60, "raman_active": false, "kinetic_energy": "O 55%, S 44%", "motion": "stretches S–O antisymmetrically"}, {"frequency_cm-1": 1067, "symmetry": "Ag", "relative_intensity": null, "raman_active": true, "kinetic_energy": "O 55%, S 44%", "motion": "stretches S–O antisymmetrically"}, {"frequency_cm-1": 1086, "symmetry": "Au (∥ b)", "relative_intensity": 41, "raman_active": false, "kinetic_energy": "O 54%, S 44%", "motion": "stretches S–O antisymmetrically"}, {"frequency_cm-1": 1089, "symmetry": "Bg", "relative_intensity": null, "raman_active": true, "kinetic_energy": "O 54%, S 44%", "motion": "stretches S–O antisymmetrically"}, {"frequency_cm-1": 1090, "symmetry": "Bu (⊥ b)", "relative_intensity": 19, "raman_active": false, "kinetic_energy": "O 53%, S 45%", "motion": "stretches S–O antisymmetrically"}, {"frequency_cm-1": 1119, "symmetry": "Bu (⊥ b)", "relative_intensity": 20, "raman_active": false, "kinetic_energy": "O 55%, S 44%", "motion": "stretches S–O antisymmetrically"}, {"frequency_cm-1": 1120, "symmetry": "Ag", "relative_intensity": null, "raman_active": true, "kinetic_energy": "O 54%, S 45%", "motion": "stretches S–O antisymmetrically"}, {"frequency_cm-1": 1125, "symmetry": "Au (∥ b)", "relative_intensity": 5, "raman_active": false, "kinetic_energy": "O 55%, S 44%", "motion": "stretches S–O antisymmetrically"}, {"frequency_cm-1": 1139, "symmetry": "Bg", "relative_intensity": null, "raman_active": true, "kinetic_energy": "O 54%, S 45%", "motion": "stretches S–O antisymmetrically"}, {"frequency_cm-1": 1627, "symmetry": "Ag", "relative_intensity": null, "raman_active": true, "kinetic_energy": "H 94%", "motion": "bends H₂O groups"}, {"frequency_cm-1": 1629, "symmetry": "Au (∥ b)", "relative_intensity": 0, "raman_active": false, "kinetic_energy": "H 94%", "motion": "bends H₂O groups"}, {"frequency_cm-1": 1630, "symmetry": "Bu (⊥ b)", "relative_intensity": 3, "raman_active": false, "kinetic_energy": "H 94%", "motion": "bends H₂O groups"}, {"frequency_cm-1": 1632, "symmetry": "Bg", "relative_intensity": null, "raman_active": true, "kinetic_energy": "H 94%", "motion": "bends H₂O groups"}, {"frequency_cm-1": 1643, "symmetry": "Bu (⊥ b)", "relative_intensity": 4, "raman_active": false, "kinetic_energy": "H 94%", "motion": "bends H₂O groups"}, {"frequency_cm-1": 1643, "symmetry": "Bg", "relative_intensity": null, "raman_active": true, "kinetic_energy": "H 94%", "motion": "bends H₂O groups"}, {"frequency_cm-1": 1645, "symmetry": "Au (∥ b)", "relative_intensity": 2, "raman_active": false, "kinetic_energy": "H 94%", "motion": "bends H₂O groups"}, {"frequency_cm-1": 1647, "symmetry": "Ag", "relative_intensity": null, "raman_active": true, "kinetic_energy": "H 94%", "motion": "bends H₂O groups"}, {"frequency_cm-1": 1668, "symmetry": "Bu (⊥ b)", "relative_intensity": 2, "raman_active": false, "kinetic_energy": "H 93%", "motion": "bends H₂O groups"}, {"frequency_cm-1": 1668, "symmetry": "Ag", "relative_intensity": null, "raman_active": true, "kinetic_energy": "H 94%", "motion": "bends H₂O groups"}, {"frequency_cm-1": 1670, "symmetry": "Au (∥ b)", "relative_intensity": 2, "raman_active": false, "kinetic_energy": "H 93%", "motion": "bends H₂O groups"}, {"frequency_cm-1": 1673, "symmetry": "Bg", "relative_intensity": null, "raman_active": true, "kinetic_energy": "H 94%", "motion": "bends H₂O groups"}, {"frequency_cm-1": 3250, "symmetry": "Bu (⊥ b)", "relative_intensity": 100, "raman_active": false, "kinetic_energy": "H 94%", "motion": "stretches O–H"}, {"frequency_cm-1": 3253, "symmetry": "Ag", "relative_intensity": null, "raman_active": true, "kinetic_energy": "H 94%", "motion": "stretches O–H"}, {"frequency_cm-1": 3253, "symmetry": "Au (∥ b)", "relative_intensity": 0, "raman_active": false, "kinetic_energy": "H 94%", "motion": "stretches O–H"}, {"frequency_cm-1": 3259, "symmetry": "Bg", "relative_intensity": null, "raman_active": true, "kinetic_energy": "H 94%", "motion": "stretches O–H"}, {"frequency_cm-1": 3324, "symmetry": "Au (∥ b)", "relative_intensity": 47, "raman_active": false, "kinetic_energy": "H 94%", "motion": "stretches O–H"}, {"frequency_cm-1": 3324, "symmetry": "Bu (⊥ b)", "relative_intensity": 16, "raman_active": false, "kinetic_energy": "H 94%", "motion": "stretches O–H"}, {"frequency_cm-1": 3330, "symmetry": "Ag", "relative_intensity": null, "raman_active": true, "kinetic_energy": "H 94%", "motion": "stretches O–H"}, {"frequency_cm-1": 3332, "symmetry": "Bg", "relative_intensity": null, "raman_active": true, "kinetic_energy": "H 94%", "motion": "stretches O–H"}, {"frequency_cm-1": 3354, "symmetry": "Ag", "relative_intensity": null, "raman_active": true, "kinetic_energy": "H 94%", "motion": "stretches O–H"}, {"frequency_cm-1": 3358, "symmetry": "Au (∥ b)", "relative_intensity": 48, "raman_active": false, "kinetic_energy": "H 95%", "motion": "stretches O–H"}, {"frequency_cm-1": 3359, "symmetry": "Bu (⊥ b)", "relative_intensity": 11, "raman_active": false, "kinetic_energy": "H 94%", "motion": "stretches O–H"}, {"frequency_cm-1": 3372, "symmetry": "Bg", "relative_intensity": null, "raman_active": true, "kinetic_energy": "H 94%", "motion": "stretches O–H"}, {"frequency_cm-1": 3373, "symmetry": "Bu (⊥ b)", "relative_intensity": 45, "raman_active": false, "kinetic_energy": "H 94%", "motion": "stretches O–H"}, {"frequency_cm-1": 3377, "symmetry": "Ag", "relative_intensity": null, "raman_active": true, "kinetic_energy": "H 94%", "motion": "stretches O–H"}, {"frequency_cm-1": 3377, "symmetry": "Au (∥ b)", "relative_intensity": 54, "raman_active": false, "kinetic_energy": "H 94%", "motion": "stretches O–H"}, {"frequency_cm-1": 3410, "symmetry": "Bg", "relative_intensity": null, "raman_active": true, "kinetic_energy": "H 94%", "motion": "stretches O–H"}, {"frequency_cm-1": 3446, "symmetry": "Bu (⊥ b)", "relative_intensity": 93, "raman_active": false, "kinetic_energy": "H 94%", "motion": "stretches O–H"}, {"frequency_cm-1": 3448, "symmetry": "Ag", "relative_intensity": null, "raman_active": true, "kinetic_energy": "H 93%", "motion": "stretches O–H"}, {"frequency_cm-1": 3448, "symmetry": "Bg", "relative_intensity": null, "raman_active": true, "kinetic_energy": "H 93%", "motion": "stretches O–H"}, {"frequency_cm-1": 3450, "symmetry": "Au (∥ b)", "relative_intensity": 2, "raman_active": false, "kinetic_energy": "H 93%", "motion": "stretches O–H"}, {"frequency_cm-1": 3468, "symmetry": "Bu (⊥ b)", "relative_intensity": 65, "raman_active": false, "kinetic_energy": "H 94%", "motion": "stretches O–H"}, {"frequency_cm-1": 3470, "symmetry": "Ag", "relative_intensity": null, "raman_active": true, "kinetic_energy": "H 95%", "motion": "stretches O–H"}, {"frequency_cm-1": 3475, "symmetry": "Au (∥ b)", "relative_intensity": 8, "raman_active": false, "kinetic_energy": "H 94%", "motion": "stretches O–H"}, {"frequency_cm-1": 3482, "symmetry": "Bg", "relative_intensity": null, "raman_active": true, "kinetic_energy": "H 94%", "motion": "stretches O–H"}]}, "structure": {"cell": {"a": 6.144, "b": 12.361, "c": 9.17, "beta": 106.44}, "sites": [["Tl", "4e", 0.3549, 0.1528, 0.6433], ["Mn", "2a", 0, 0, 0], ["H", "4e", 0.007, 0.694, 0.6509], ["H", "4e", 0.0698, 0.6016, 0.7759], ["H", "4e", 0.0964, 0.1258, 0.2598], ["H", "4e", 0.328, 0.0936, 0.2277], ["H", "4e", 0.335, 0.6517, 0.5229], ["H", "4e", 0.3564, 0.5631, 0.4065], ["S", "4e", 0.2623, 0.6297, 0.087], ["O", "4e", 0.0284, 0.1192, 0.8269], ["O", "4e", 0.0469, 0.6724, 0.1087], ["O", "4e", 0.1692, 0.1136, 0.1789], ["O", "4e", 0.2156, 0.5607, 0.9503], ["O", "4e", 0.3175, 0.5736, 0.5021], ["O", "4e", 0.383, 0.5637, 0.2215], ["O", "4e", 0.4111, 0.7214, 0.0735]], "relaxed_in": "r²SCAN+U+rVV10 (U = 1.7 eV on Mn)", "starting_structure": "a calculated one from the Materials Project"}, "ground_state": {"method": "r²SCAN+U+rVV10", "program": "dft", "energy_above_hull_meV_per_atom": 0, "magnetic_order": "ferromagnetic", "kind_of_order_is_decided_in_this_method": false}, "notes_on_the_results": {"notes": ["The second strongest line, at 3446 cm⁻¹, is 93% as strong as the strongest, so a small error could make them change places.", "The Born charges, as means over directions and each element's atoms, are 1.71 for Tl, 2.34 for Mn, 0.65 for H, 3.53 for S and −1.47 for O. A line's dipole needn't follow from the mean Born charges, since their principal values run from 0.24 to 1.37 for H and from −2.78 to −0.94 for O.", "The remaining notes are on the crystal's structure and ground state.", "The crystal's strongest bonds, judged by their lengths, formed layers before its relaxation, and now form a three-dimensional network.", "The magnetic order is undecided, since the lowest states are too close to rank with confidence.", "The ground state's band edges weren't searched for again with spin–orbit coupling, so its gap with that may be too wide."]}, "run_times": {"this_property": ["r²SCAN+U+rVV10 finite-difference Γ-point phonons with their ground state (62 atoms, 12 k-points, spin-polarised): 56 min on 16 vCPUs (Intel Xeon).", "r²SCAN+U+rVV10 single point with Berry-phase polarisation, 94 runs (62 atoms, 24 k-points, spin-polarised): 29 to 93 s each on 16 vCPUs (Intel Xeon), summing to 90 min.", "HSE06 single point (62 atoms, 6 k-points, spin-polarised): 84 s on 16 vCPUs (Intel Xeon).", "HSE06 DFPT permittivity and Born charges with their ground state (62 atoms, 6 k-points, further k-points of its own for the field's response, spin-polarised): 11 min on 32 vCPUs (Intel Xeon).", "Together these used 45 vCPU-hours."]}}